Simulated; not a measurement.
{"material": "amorphous SiO₂/largely crystalline HfO₂ with an oxide layer of 75% C and 25% Lu", "family": "dipole layers between amorphous silica and largely crystalline hafnia", "design": {"dopant": "Lu", "codopant": "C", "share": 75}, "added_cations_1e14_per_cm2": {"C": 5.44, "Lu": 1.81}, "method": "Learned potentials made this structure. NEP89 quenched the two films, and PET-MAD relaxed them, and then, with every mass set to 25 u, melted the middle of the stack at 5000 K, held it at 3200 K for 4.5 ps, cooled it to 1400 K in 9 ps and then to 100 K, and relaxed it. r²SCAN at 500 eV (PAW, Γ point, dipole correction) then relaxed it for up to 12 steps, towards 0.12 eV/Å. Atoms tagged 0 stayed where the potentials put them, and those tagged 2 moved as one body. The undoped stacks' and crystalline oxides' values were calculated beforehand in the DFT code, with the same PAW files. A threshold shift is the vacuum step of a blank, which is the same stack with a layer of HfO₂, less this stack's. In trials with C alone, no chain of bonds joined the silica to the hafnia in 12 of 16 cells. The shift of such a cell is that of two separate faces with the oxide between them, and not of a bonded gate stack. About half of the carbon was free CO₂.", "check_against_measurements": "This method missed its check: for six elements, differences between mean shifts were 0.32 V off, where 0.25 was allowed and predicting no change gives 0.44. That supports a large change's direction, and not its size. The other quantities are unchecked. No measured shift was compared for C. No measured shift was compared for Lu.", "limits": "There is no silicon channel, gate metal or fixed charge, and the layer was put at the interface by hand. The potentials have no explicit long-range electrostatics. PET-MAD's energies favour large dipoles more than r²SCAN's do, so it probably exaggerates differences between layers. The slab's free faces can set its gap. The melt's height is fixed by an assumed volume for each oxide, which the added thickness mostly repeats.", "note": "This is one small glass. Its step scatters from glass to glass by 0.6 to 1.2 V, depending on the layer, so only the mean of many is a prediction. A state's shares are as the DFT code divides it among the atoms, and another division would give other shares.", "zero_of_the_shifts": "The blank only adds HfO₂ to HfO₂, which should shift nothing, yet its vacuum step lies 0.26 ± 0.05 V from that of the stack with no layer, for an unknown cause. So the zero of these shifts is unsure by about that much, and those from the blank were mostly more negative than the measured ones.", "threshold_shift_of_all_cells_V": {"mean": -0.466, "standard_error": 0.112, "cells": 119, "mean_from_the_stack_with_no_layer": -0.196}, "r2SCAN": {"vacuum_step_hafnia_less_silica_eV": -2.226, "slab_gap_eV": 3.722, "highest_filled_state_shares": {"O": 0.88, "Si": 0.01, "Hf": 0.0, "C": 0.02, "Lu": 0.09}, "lowest_empty_state_shares": {"O": 0.39, "Si": 0.0, "Hf": 0.61, "C": 0.0, "Lu": 0.0}, "threshold_shift_V": 1.459, "largest_force_left_eV_per_angstrom": 0.159, "dopants": {"C": {"effective_coordination_number": 2.31, "oxygen_bond_angstrom": 1.2, "share_of_its_oxygens_on_Si": 0.07, "share_of_its_oxygens_on_Hf": 0.14}, "Lu": {"effective_coordination_number": 4.39, "oxygen_bond_angstrom": 2.142, "share_of_its_oxygens_on_Si": 0.11, "share_of_its_oxygens_on_Hf": 0.44}}, "Si_O_Si_bridges": 47, "oxygens_on_one_Si": 2, "O_O_bonds": 0}, "structure_from_the_learned_potentials": {"cell_angstrom": [10.5, 10.5, 30.0], "elements": "O Si Si O O Si Si O O Si O O O O O O Si Si O O O O O Si O O O O O Si O O Si Si Si O O O O O Si O Si O O Si O Si O O O O O O Si Si Si O Si O Si O O O O O Si Si Si O O O O O Hf O O O O O Hf O Hf O Hf O O O O Hf O O O O O Hf O Hf Hf O Hf O O Hf Hf O O O O Hf O O Hf O O Hf Hf O Hf Hf O Hf Hf O O O Hf O O O O Hf O Hf O O Hf Hf O O O O O O C O C O O O O C Lu O O O O O Lu O C O O O C O C", "tags": "10001001011011011111001100001111101001110010110010011001110010110010011122221221212122121122222112222121121211221221121211111121211221122211111111111111111111111111111", "positions_angstrom": [[0.961, 3.703, 10.58], [0.858, 0.258, 6.506], [0.683, 7.931, 6.158], [0.767, 7.976, 7.788], [7.125, 3.38, 12.724], [5.648, 7.048, 6.413], [1.409, 3.101, 6.571], [4.043, 7.754, 17.289], [6.904, 7.275, 5.36], [3.071, 1.691, 11.871], [0.31, 9.58, 11.961], [8.52, 2.298, 8.034], [4.51, 2.314, 12.223], [6.51, 0.9, 12.76], [2.857, 6.079, 7.878], [2.821, 0.094, 12.129], [1.6, 6.562, 12.059], [5.889, 2.357, 13.131], [9.091, 7.731, 10.92], [2.004, 9.068, 10.055], [10.346, 3.455, 6.313], [1.143, 9.414, 5.624], [1.891, 2.464, 12.713], [9.492, 9.273, 11.016], [4.306, 6.373, 5.757], [8.108, 4.556, 6.812], [7.948, 8.412, 7.445], [8.141, 2.042, 5.56], [8.2, 10.113, 11.408], [7.629, 2.536, 9.416], [8.413, 5.314, 11.624], [1.804, 6.428, 10.434], [5.547, 8.142, 10.467], [8.178, 8.204, 5.824], [6.684, 0.176, 11.33], [1.36, 10.481, 8.029], [1.685, 6.778, 5.63], [2.854, 1.954, 10.276], [6.368, 9.076, 9.396], [2.422, 7.95, 12.39], [8.206, 0.493, 6.114], [6.148, 6.028, 7.561], [8.509, 3.75, 11.969], [6.993, 0.261, 7.209], [1.81, 5.068, 12.665], [1.915, 9.343, 11.662], [1.627, 2.932, 8.158], [8.802, 3.104, 6.637], [9.974, 9.601, 9.509], [5.395, 8.51, 7.142], [6.852, 3.969, 9.063], [8.658, 2.855, 10.625], [4.266, 7.245, 9.921], [9.749, 0.4, 6.628], [2.838, 5.842, 6.284], [2.217, 3.292, 9.624], [8.088, 6.532, 10.654], [6.571, 7.015, 10.988], [6.639, 9.308, 7.877], [1.596, 1.596, 5.938], [0.985, 3.714, 12.21], [2.412, 4.269, 5.998], [5.498, 9.459, 11.473], [6.706, 1.288, 10.04], [9.667, 7.594, 5.635], [8.064, 9.692, 5.119], [3.117, 6.109, 9.49], [0.899, 9.18, 8.879], [7.376, 5.182, 8.129], [8.286, 6.093, 9.098], [9.95, 3.588, 12.75], [3.339, 4.496, 9.718], [4.592, 6.509, 23.069], [4.262, 8.259, 24.88], [3.113, 10.009, 24.454], [7.07, 4.759, 24.834], [8.952, 6.263, 19.687], [9.515, 8.262, 24.877], [7.113, 10.013, 22.875], [1.341, 2.283, 18.877], [0.449, 1.26, 23.348], [1.142, 7.051, 18.952], [5.706, 4.759, 23.356], [6.042, 6.726, 19.163], [3.116, 3.009, 24.452], [1.818, 4.765, 24.83], [5.936, 1.293, 21.273], [7.119, 6.503, 22.873], [3.968, 1.495, 17.677], [7.036, 9.97, 20.795], [4.589, 3.009, 23.061], [4.588, 10.012, 23.07], [9.84, 6.513, 23.064], [1.817, 1.26, 24.82], [9.514, 4.765, 24.881], [1.865, 9.944, 20.72], [0.542, 10.196, 19.148], [8.369, 6.51, 24.457], [5.704, 1.262, 23.359], [9.512, 1.255, 24.876], [8.367, 3.01, 24.463], [8.353, 8.549, 20.527], [1.864, 3.013, 22.868], [1.987, 2.924, 20.732], [5.046, 4.8, 19.191], [7.119, 3.01, 22.876], [5.218, 10.313, 15.641], [9.84, 3.014, 23.072], [3.116, 1.111, 20.93], [9.954, 1.59, 19.408], [9.834, 10.01, 23.059], [7.073, 8.259, 24.826], [9.915, 7.973, 19.2], [1.864, 10.007, 22.867], [1.868, 6.509, 22.868], [7.336, 2.865, 20.697], [7.367, 6.661, 20.665], [4.258, 1.264, 24.88], [4.532, 8.181, 19.565], [3.116, 6.508, 24.455], [9.338, 8.493, 17.476], [4.59, 1.3, 19.579], [1.902, 6.597, 20.672], [9.612, 1.52, 17.398], [1.146, 4.74, 21.135], [3.134, 9.887, 18.992], [0.455, 4.764, 23.353], [3.638, 6.202, 19.699], [1.82, 8.262, 24.825], [1.356, 10.128, 16.284], [0.598, 8.269, 21.21], [8.367, 10.009, 24.456], [7.07, 1.264, 24.835], [2.056, 0.604, 17.711], [5.842, 8.225, 21.234], [4.26, 4.755, 24.875], [0.453, 8.263, 23.349], [5.702, 8.261, 23.356], [7.543, 1.972, 16.76], [9.104, 3.282, 20.029], [6.388, 4.745, 20.994], [0.575, 1.317, 21.229], [8.245, 0.912, 20.219], [5.671, 9.986, 19.312], [3.427, 6.966, 16.675], [0.096, 6.86, 12.673], [4.985, 6.178, 13.555], [5.01, 4.534, 17.318], [5.456, 2.652, 14.618], [0.558, 4.148, 15.515], [3.758, 3.399, 19.994], [1.277, 3.295, 15.783], [10.009, 9.264, 15.73], [5.201, 6.982, 14.362], [0.726, 7.682, 14.67], [6.973, 8.804, 15.699], [6.092, 2.777, 19.113], [8.813, 0.602, 15.548], [5.519, 2.635, 16.636], [3.152, 8.328, 20.99], [8.624, 1.36, 16.535], [9.222, 8.141, 13.886], [2.011, 2.43, 16.055], [4.744, 5.385, 12.748], [6.102, 9.559, 15.65], [2.808, 6.217, 16.075], [10.34, 7.574, 13.778]]}, "structure_after_r2SCAN": {"cell_angstrom": [10.5, 10.5, 30.0], "elements": "O Si Si O O Si Si O O Si O O O O O O Si Si O O O O O Si O O O O O Si O O Si Si Si O O O O O Si O Si O O Si O Si O O O O O O Si Si Si O Si O Si O O O O O Si Si Si O O O O O Hf O O O O O Hf O Hf O Hf O O O O Hf O O O O O Hf O Hf Hf O Hf O O Hf Hf O O O O Hf O O Hf O O Hf Hf O Hf Hf O Hf Hf O O O Hf O O O O Hf O Hf O O Hf Hf O O O O O O C O C O O O O C Lu O O O O O Lu O C O O O C O C", "tags": "10001001011011011111001100001111101001110010110010011001110010110010011122221221212122121122222112222121121211221221121211111121211221122211111111111111111111111111111", "positions_angstrom": [[0.957, 3.653, 10.585], [0.858, 0.258, 6.506], [0.683, 7.931, 6.158], [0.767, 7.976, 7.788], [7.103, 3.342, 12.794], [5.648, 7.048, 6.413], [1.409, 3.101, 6.571], [4.367, 7.133, 17.641], [6.904, 7.275, 5.36], [3.064, 1.664, 11.927], [0.296, 9.531, 11.976], [8.52, 2.298, 8.034], [4.475, 2.284, 12.411], [6.529, 0.853, 12.726], [2.857, 6.079, 7.878], [2.803, 0.062, 12.149], [1.622, 6.503, 12.042], [5.918, 2.264, 13.218], [9.081, 7.697, 10.953], [1.996, 9.054, 10.063], [10.346, 3.455, 6.313], [1.143, 9.414, 5.624], [1.847, 2.411, 12.736], [9.489, 9.238, 11.015], [4.306, 6.373, 5.757], [8.108, 4.556, 6.812], [7.948, 8.412, 7.445], [8.141, 2.042, 5.56], [8.193, 10.083, 11.378], [7.618, 2.533, 9.414], [8.354, 5.286, 11.645], [1.801, 6.4, 10.419], [5.538, 8.125, 10.451], [8.178, 8.204, 5.824], [6.68, 0.145, 11.291], [1.36, 10.481, 8.029], [1.685, 6.778, 5.63], [2.909, 1.968, 10.329], [6.38, 9.059, 9.394], [2.407, 7.91, 12.393], [8.206, 0.493, 6.114], [6.148, 6.028, 7.561], [8.472, 3.727, 12.002], [6.993, 0.261, 7.209], [1.84, 5.01, 12.646], [1.898, 9.31, 11.672], [1.627, 2.932, 8.158], [8.802, 3.104, 6.637], [9.972, 9.576, 9.513], [5.395, 8.51, 7.142], [6.852, 3.969, 9.063], [8.613, 2.836, 10.655], [4.259, 7.231, 9.912], [9.749, 0.4, 6.628], [2.838, 5.842, 6.284], [2.226, 3.27, 9.633], [8.074, 6.506, 10.662], [6.557, 6.998, 10.969], [6.639, 9.308, 7.877], [1.596, 1.596, 5.938], [0.969, 3.673, 12.215], [2.412, 4.269, 5.998], [5.477, 9.442, 11.452], [6.691, 1.273, 10.016], [9.667, 7.594, 5.635], [8.064, 9.692, 5.119], [3.119, 6.09, 9.48], [0.899, 9.18, 8.879], [7.376, 5.182, 8.129], [8.292, 6.079, 9.106], [9.933, 3.585, 12.754], [3.343, 4.48, 9.718], [5.076, 5.894, 23.356], [4.746, 7.643, 25.167], [3.597, 9.394, 24.741], [7.554, 4.144, 25.121], [9.412, 5.65, 19.974], [9.999, 7.647, 25.164], [7.597, 9.397, 23.162], [1.781, 1.679, 19.165], [0.933, 0.644, 23.635], [1.615, 6.446, 19.239], [6.19, 4.143, 23.643], [6.5, 6.111, 19.441], [3.6, 2.393, 24.739], [2.302, 4.149, 25.117], [6.382, 0.677, 21.552], [7.603, 5.888, 23.16], [4.387, 0.92, 17.92], [7.485, 9.36, 21.075], [5.073, 2.394, 23.348], [5.072, 9.396, 23.357], [10.324, 5.897, 23.352], [2.301, 0.644, 25.107], [9.998, 4.149, 25.168], [2.322, 9.348, 20.998], [0.984, 9.592, 19.43], [8.853, 5.894, 24.744], [6.188, 0.646, 23.646], [9.996, 0.64, 25.163], [8.851, 2.395, 24.75], [8.806, 7.942, 20.798], [2.348, 2.398, 23.155], [2.447, 2.312, 21.013], [5.502, 4.18, 19.469], [7.603, 2.394, 23.163], [5.949, 10.08, 15.915], [10.324, 2.398, 23.359], [3.582, 0.507, 21.208], [10.391, 0.986, 19.688], [10.318, 9.394, 23.346], [7.557, 7.644, 25.113], [10.373, 7.358, 19.49], [2.348, 9.391, 23.154], [2.352, 5.893, 23.155], [7.78, 2.247, 20.978], [7.823, 6.05, 20.94], [4.742, 0.648, 25.167], [4.99, 7.571, 19.854], [3.6, 5.893, 24.742], [9.778, 7.875, 17.767], [5.042, 0.707, 19.828], [2.369, 5.986, 20.957], [9.961, 0.952, 17.698], [1.617, 4.128, 21.43], [3.584, 9.31, 19.275], [0.939, 4.148, 23.64], [4.11, 5.579, 20.035], [2.304, 7.646, 25.112], [1.81, 9.54, 16.55], [1.064, 7.663, 21.495], [8.851, 9.393, 24.743], [7.554, 0.648, 25.122], [2.494, 0.013, 17.991], [6.304, 7.612, 21.52], [4.744, 4.14, 25.162], [0.937, 7.648, 23.636], [6.186, 7.645, 23.643], [7.986, 1.6, 16.923], [9.564, 2.662, 20.359], [6.854, 4.131, 21.282], [1.034, 0.701, 21.514], [8.681, 0.296, 20.468], [6.12, 9.373, 19.592], [3.641, 6.392, 17.085], [0.108, 6.788, 12.642], [4.829, 6.373, 13.771], [5.378, 3.936, 17.604], [5.632, 2.393, 14.769], [0.639, 3.448, 15.747], [4.213, 2.781, 20.273], [1.43, 2.663, 16.032], [10.432, 8.707, 16.037], [4.992, 7.052, 14.701], [0.88, 7.151, 14.717], [7.275, 8.189, 16.147], [6.547, 2.173, 19.384], [9.123, -0.009, 15.887], [5.887, 2.091, 16.767], [3.612, 7.73, 21.266], [8.99, 0.846, 16.804], [9.398, 7.932, 14.132], [2.241, 1.87, 16.316], [4.66, 5.694, 12.848], [6.628, 9.137, 16.016], [2.943, 5.69, 16.511], [10.447, 7.292, 13.864]]}, "run_times": ["melt and quench of 2 cells with the learned potential PET-MAD, 64 runs (167 atoms): 2,391 to 5,762 s each on 4 vCPUs (AMD EPYC, Intel Xeon).", "r²SCAN relaxation, 122 runs (167 atoms): 195 to 1,183 s each on 16 vCPUs (AMD EPYC, Intel Xeon).", "HSE06 single point, 4 runs (167 atoms): 502 to 599 s each on 16 vCPUs (AMD EPYC).", "r²SCAN relaxation (167 atoms): 534 s on 16 vCPUs (AMD EPYC)."]}